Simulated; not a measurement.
{"formula": "Ba2SrWO6", "space_group": "R-3", "property": "point defect", "of": {"defect": "O vacancy"}, "method": {"name": "DD-RSH-CAM supercell at one k-point, with the atoms held where r²SCAN left them after a search in PBEsol, and corrected for its size, with a higher spin's energy counted from its closed shell's by a second code", "program": "VASP 6.6.1, with our DFT code for the band gap and the permittivities, our DFT code for the energy of a higher spin against its closed shell, and pydefect 0.10.1 for the correction", "known_error": "Seven anion vacancies' levels were 0.2 eV from measured ones on average. None of those checks against measurement had a state whose energy was counted from its closed shell's by a second code, as one is here."}, "notes": ["Charges from +2 to 0 were calculated, in a supercell of 60 atoms whose images lie 10.4 Å apart. There, at one mean-value k-point, away from Γ, VASP relaxed six defect structures with PBEsol, and then, with r²SCAN, the best at each charge that the defect held. A relaxation stops, often at its first step in the second functional, once it is predicted to gain under 4 meV more in the first or 8 meV in the second, and that gain is counted. One that runs out of steps may have up to 50 meV left. The size correction (after Kumagai and Oba) uses a static permittivity of 21 to 43 by axis.", "The remaining notes are on the crystal's structure and ground state.", "In a wide-gap oxide of Ti, V, Nb, Ta, Mo or W, the gap in r²SCAN is typically 0 to 15% below the measured edge of absorption, by our tests."], "caution": "Some of these results are doubtful; see the notes after them.", "values": {"host_band_gap_eV": 5.75, "stable_charges": [2, 1, 0], "further_charges_may_be_stable": true, "transition_levels": [{"charges": "+2/+1", "above_valence_band_eV": 4.63, "below_conduction_band_eV": 1.12}, {"charges": "+1/0", "above_valence_band_eV": 4.95, "below_conduction_band_eV": 0.8}]}, "structure": {"cell": {"a": 6.125, "c": 14.634}, "sites": [["Ba", "6c", 0, 0, 0.2525], ["Sr", "3a", 0, 0, 0], ["W", "3b", 0, 0, 0.5], ["O", "18f", 0.0444, 0.4612, 0.2426]], "relaxed_in": "r²SCAN", "starting_structure": "a calculated one from the Materials Project"}, "ground_state": {"method": "r²SCAN", "program": "our DFT code", "energy_above_hull_meV_per_atom": 0, "magnetic_order": "none"}, "notes_on_the_results": {"notes": ["VASP then ran DD-RSH-CAM on four of the defect's structures and on the perfect cell, with the atoms held. Those are the states that were stable in r²SCAN or might become so, and the hybrid hasn't tested any other charge. The valence-band top is the perfect cell's highest level, moved by r²SCAN's step from its k-point to the true top, and the gap of 5.7 eV is DD-RSH-CAM's by our DFT code. These values leave out spin–orbit coupling, which narrows the ground state's gap by 0.02 eV. DD-RSH-CAM's share of exact exchange falls from 100% at short range to 24% at long range, which is the inverse of the crystal's electronic permittivity, and is half way between at 0.3 Å. Where a band edge is made of d levels whose shell isn't full, DD-RSH-CAM's gap can be far too wide: by 1 to 3 eV in the monoxides from MnO to NiO (Liu et al., 2020, J. Phys.: Condens. Matter 32, 015502). In our tests it is 0.7 eV too wide in TiO₂, whose shell is empty, and in LiCoO₂, whose cobalt has no moment, it is 6.5 eV where HSE06 gives 4.2.", "As the Fermi level rises through the gap, the defect's charge goes from +2 to +1, then 0. (+2/+1) lies 4.63 eV above the valence-band top and 1.12 eV below the conduction-band bottom. (+1/0) lies 4.95 eV above the valence-band top and 0.80 eV below the conduction-band bottom. No negative state was found to be stable in the gap.", "Counting from the valence-band top, the study from r²SCAN's energies, in HSE06's gap of 4.4 eV, has (+2/+1) at 3.52 eV; (+1/0) not settled. That puts (+2/+1) 0.92 eV below HSE06's conduction-band bottom. That study's energy at a charge of +1 isn't plain r²SCAN's, whose self-interaction tends to spread a carrier. The trapped electron's energy is taken from its orbital, as calculated in the same structure without that carrier.", "At a charge of +2, one O atom nearby moves 1.0 Å, to lie between two empty sites, and then has 1 W at 1.86 Å, 1 Sr at 2.56 Å and 1 Ba at 2.75 Å, while one other O atom moves 0.6 Å towards the site. At a charge of +1, with one unpaired electron and 82% of the atoms' spin on one W, one O atom nearby moves 1.0 Å, to lie between two empty sites, and then has 1 W at 1.87 Å, 1 Sr at 2.54 Å and 1 Ba at 2.72 Å, while one other O atom moves 0.6 Å towards the site. At a charge of 0, with two unpaired electrons and 52% of the atoms' spin on one W, its nearest W (at first 1.93 Å away) moves by under 0.05 Å on average.", "Where a closed shell's last filled and first empty orbitals lay close in energy and were at least partly localised, our DFT code relaxed it in r²SCAN both without spin and as a triplet. For the charge of 0, where they lay 0.69 eV apart, the triplet was then relaxed in VASP too, and there it lies no higher or lower than the closed shell. So the spin at 0 is unsure in r²SCAN. Our DFT code then ran DD-RSH-CAM on both spins, each held at its own structure in r²SCAN. The higher spin's energy is VASP's for the closed shell plus our DFT code's difference, and its atoms' spins are our DFT code's, by Hirshfeld's partition. In DD-RSH-CAM the triplet at 0 is 0.17 eV lower than the closed shell, and takes its place. No state with opposed spins and no net moment was sought.", "At a charge of 0, DD-RSH-CAM leaves a force of 0.9 eV/Å, net of any in the perfect cell, on an atom, so that state might gain up to some tenths of an eV by relaxing. With self-interaction taken out, the study in r²SCAN traps an electron 0.92 eV from the conduction-band bottom, at a charge of +1. Methods can differ by half an eV or more on such a carrier, even on one structure.", "No run was made at a negative charge, since the search stops where PBEsol shows no level of the defect's own for more electrons, so such a state isn't ruled out.", "Each charge's spin was chosen at a k-point that splits degenerate levels, and in PBEsol unless another came close there or a triplet was run as above, so a higher one may be the true one. Only the nearest neighbours are listed, so longer bonds may be left out.", "Another form of this crystal is 1 meV per atom lower, so this one may be unstable to a distortion that this supercell can't hold."]}, "run_times": {"this_property": ["Our DFT code, r²SCAN DFPT permittivity and Born charges with their ground state (10 atoms, 4×4×4 k-mesh, further k-points of its own for the field's response): 8 s on 16 vCPUs (AMD EPYC).", "Our DFT code, RPA@r²SCAN dielectric matrix at one q-point with its ground state (10 atoms, 4 k-points, 661 empty bands, 150 eV screening cutoff): 9 s on 16 vCPUs (AMD EPYC).", "Our DFT code, DD-RSH-CAM single point (10 atoms, 3×3×3 k-mesh): 16 s on 16 vCPUs (AMD EPYC).", "Our DFT code, DD-RSH-CAM's screened stand-in single point with band energies (10 atoms, 3×3×3 k-mesh, bands at 2 k-points): 30 s on 16 vCPUs (AMD EPYC).", "Our DFT code, r²SCAN single point (10 atoms, 4×4×4 k-mesh): 7 s on 4 vCPUs (AMD EPYC).", "Our DFT code, HSE06 single point with band energies (10 atoms, 3×3×3 k-mesh, bands at 2 k-points): 21 s on 16 vCPUs (AMD EPYC).", "Our DFT code, r²SCAN single point with band energies (10 atoms, 5×5×5 k-mesh, bands at 4 k-points): 6 s on 4 vCPUs (AMD EPYC).", "Our DFT code, r²SCAN DFPT Γ-point phonons, permittivity and Born charges with their ground state (10 atoms, 4×4×4 k-mesh, further k-points of its own for the field's response): 17 s on 16 vCPUs (AMD EPYC).", "pydefect, finite-size charge corrections, 12 runs: 2 to 4 s each on 4 vCPUs (AMD EPYC), summing to 34 s.", "Our DFT code, r²SCAN relaxation of a supercell's atoms, to compare its spins, 2 runs (59 atoms, 1 k-point): 54 s (4 steps) and 12 min (spin-polarised, 9 steps) on 4 vCPUs (Intel Xeon).", "Our DFT code, DD-RSH-CAM single point of a supercell, to compare its spins, 2 runs (59 atoms, 1 k-point): 8.7 min and 16 min (spin-polarised) on 4 vCPUs (Intel Xeon).", "Its runs, timed or not, include those on the perfect crystal, and the semilocal search for the defect's structures."]}}